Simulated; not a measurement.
{"formula": "MnO(SO4)", "space_group": "Pnma", "property": "refractive index and optical absorption", "method": {"name": "r²SCAN+U by independent particles, moved to HSE06's gap, without excitons, local fields, phonons or spin–orbit coupling", "program": "dft", "known_error": "We have no test on magnets, and in our tests on 54 other crystals with direct gaps over 1.2 eV, it missed the refractive index measured below the gap by 3% on average."}, "notes": ["The onsets share the error of HSE06's gap. In our tests on 44 magnetic insulators of 3d metals, HSE06 missed the measured gap, mostly an edge of absorption, by 0.7 eV on average, and was usually too wide.", "The remaining notes are on the crystal's structure and ground state.", "In our tests on oxides, the gap in r²SCAN with a U missed measured ones by 0.5 eV on average, and was about as often too wide as too narrow.", "r²SCAN+U can choose the wrong magnetic order, or give one to a crystal that really has none."], "caution": "Some of these results are doubtful; see the notes after them.", "structure": {"cell": {"a": 6.864, "b": 6.19, "c": 7.143}, "sites": [["Mn", "4c", 0.126, 0.25, 0.245], ["S", "4c", 0.3723, 0.25, 0.6268], ["O", "4c", 0.0554, 0.25, 0.9858], ["O", "4c", 0.196, 0.25, 0.5097], ["O", "4c", 0.3758, 0.25, 0.1827], ["O", "8d", 0.1252, 0.5639, 0.2546]], "relaxed_in": "r²SCAN+U (U = 1.7 eV on Mn)", "starting_structure": "a guess, made by putting other elements into another crystal's structure, and relaxing or resizing it with learned potentials"}, "values": {"refractive_index_at_long_wavelengths": 2.22, "electronic_permittivity": 4.91, "refractive_index_at_589_nm": 2.57, "refractive_index_at_589_nm_by_polarisation": {"along a": 2.77, "along b": 2.74, "along c": 2.17}, "birefringence_at_long_wavelengths": 0.468, "birefringence_at_589_nm": 0.598, "abbe_number": null, "onset_of_direct_absorption_at_1_per_μm_eV": 2.08, "onset_above_band_gap_eV": 0.12, "onset_of_direct_absorption_at_10_per_μm_eV": 3.56, "direct_absorption_at_589_nm_per_μm": 2.2, "efficiency_of_an_ideal_solar_cell_0.5_μm_thick_by_direct_absorption_percent": 19.4}, "ground_state": {"method": "r²SCAN+U", "program": "dft", "energy_above_hull_meV_per_atom": 118, "magnetic_order": "antiferromagnetic"}, "notes_on_the_results": {"notes": ["Every transition is moved up by 1.19 eV, which makes the least direct gap 2.07 eV, as in HSE06. The band gap in HSE06 is 1.96 eV, and without phonons nothing is absorbed between the two.", "The transition across r²SCAN+U's least direct gap is weak: its Kane energy 2|p|²/m is 0.07 eV, as a mean over polarisations (0.01 along a, 0.20 along b and 0.00 along c). That is summed over the 4 transitions within about 0.03 eV of the lowest. The first transition at that point whose mean Kane energy is 1 eV or more lies 1.97 eV higher.", "Some polarisation reaches 1 per μm at 2.07 eV, and at 2.24 eV all of them do, a spread of 0.17 eV. By axis, it is first reached at 2.17 eV along a, 2.07 eV along b and 2.24 eV along c.", "Up to 9 eV, the mean ε₂, smoothed by 0.1 eV, has peaks of 1.0 at 2.5 eV, 9.8 at 4.2 eV and 2.2 at 7.2 eV.", "Light of 589 nm lies above the direct gap, so the index there is the real part of a complex one, which we haven't tested and which can change fast with the wavelength. The mean index doesn't rise from 656 nm to 486, where it is 2.39 and 2.39, so it has no Abbe number.", "Sunlight (AM1.5G) offers 15.5 mA/cm² above the band gap of 1.96 eV, of which a film 500 nm thick on a mirror, with no reflection at its front, absorbs 12.7 by direct transitions. With only the radiative loss of a perfect absorber with that gap, a film's efficiency would be 19.4%. That is as uncertain as the absorption near the edge.", "The shift exceeds the gap that it corrects, so the strength of the absorption near the edge is uncertain. Where that absorption is strong, the index is uncertain too, even at long wavelengths. In a magnet one shift for all transitions is crude, and those within an ion's own shell, which colour many such crystals, are missing. Its magnetic order, with its orbitals, has less symmetry than the given structure, and so adds to any difference between polarisations. Domains, or warmth, would average that part out.", "The order of its spins splits polarisations that the given structure makes alike, so the spread of the onsets is unsure, and the birefringence may owe something to that order.", "The remaining notes are on the crystal's structure and ground state.", "Another structure of this formula, one from the Materials Project in space group P-1, lies 23 meV per atom below the crystal.", "Another structure of this formula, one from the Materials Project in space group C2/c, lies 13 meV per atom below the crystal.", "In rougher runs, whose k-points may differ, another magnetic order lies only 2.7 meV per Mn above the one that is given, and has a gap in r²SCAN+U that is about 0.3 eV narrower."]}, "run_times": {"this_property": ["HSE06 single point with band energies (56 atoms, 18 k-points, bands at 7 k-points, spin-polarised): 67 s on 32 vCPUs (AMD EPYC).", "r²SCAN+U single point with independent-particle optics (56 atoms, 64 k-points, 386 bands, k·p interpolation between the k-points, spin-polarised): 4.6 min on 16 vCPUs (AMD EPYC).", "r²SCAN+U single point with independent-particle optics (56 atoms, 64 k-points, 1 k-point for the optics, 108 empty bands, spin-polarised): 1.8 min on 16 vCPUs (AMD EPYC).", "Together these used 2.3 vCPU-hours."]}}